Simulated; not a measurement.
{"formula": "KBa2RhH8", "space_group": "P-3m1", "property": "band gap", "method": {"name": "HSE06, without phonons or spin–orbit coupling, but for the values that name the coupling", "program": "dft", "known_error": "In our tests on 13 compounds of Ru, Rh or Os without moments, to which it gave under 2.3 eV, HSE06's gap was always wider than the measured one, by 0.35 eV on average."}, "notes": ["If this gap lies between the filled and the empty d levels of Rh, excitations within that shell can absorb light far below it.", "HSE06's band edges were sought on its k-mesh, at points where the ground state's bands lie at or near their edges, and where its own levels pointed to a narrower gap. So a place that symmetry doesn't fix is usually taken from those bands, and is only rough.", "Coordinates of k are in the reciprocal axes of the conventional cell."], "values": {"band_gap_eV": 2.67, "gap_type": "indirect", "valence_top_at": "Γ", "conduction_bottom_at": "near k = (0, 0.4, 0.33)", "least_direct_gap_eV": 3.51, "least_direct_gap_at": "Γ", "band_gap_with_spin_orbit_eV": 2.67}, "structure": {"cell": {"a": 5.28, "c": 7.447}, "sites": [["K", "1a", 0, 0, 0], ["Ba", "2d", "1/3", "2/3", 0.2892], ["Rh", "1b", 0, 0, 0.5], ["H", "2d", "1/3", "2/3", 0.9334], ["H", "6i", 0.149, 0.851, 0.626]], "relaxed_in": "r²SCAN", "starting_structure": "a calculated one from the Alexandria database"}, "ground_state": {"method": "r²SCAN", "program": "dft", "energy_above_hull_meV_per_atom": 42, "band_gap_eV": 2.11, "magnetic_order": "none"}, "notes_on_the_results": {"notes": ["Spin–orbit coupling doesn't change the gap in r²SCAN on this structure, and so is taken not to change HSE06's."]}, "run_times": {"this_property": ["HSE06 single point with band energies (12 atoms, 75 k-points, bands at 6 k-points): 13 s on 16 vCPUs (Intel Xeon).", "r²SCAN+SOC single point with band energies (12 atoms, 75 k-points, with a search for the band edges over many further k-points): 11 s on 16 vCPUs (Intel Xeon).", "Together these used 6.4 vCPU-minutes.", "Of these, the runs added for a study of the band edges with spin–orbit coupling (methods run: r²SCAN+SOC) used 2.9 vCPU-minutes.", "A calculation may also rest on runs that weren't added for it."]}}